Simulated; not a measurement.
{"material": "Ti(0001) on MgB-ended MgB₂(10−14) (aluminium diboride structure)", "family": "metal films on ceramics with which they would react", "design": {"metal": "Ti(0001)", "substrate": "MgB2(10-14):MgB"}, "interface": "Ti(0001) on MgB-ended MgB₂(10−14) (aluminium diboride structure)", "metal_structure": "hcp", "model": "A clean film on a clean face, at 0 K. It is strained to a common cell with at least six of its atoms to a layer, and never to a smaller one or a multiple of that, even where the two lattices match, so it usually meets the face at many different sites. The work of adhesion is the work to part them, or twice the metal's surface energy if that is less. The contact angle follows from it by the Young–Dupré equation.", "method": "r²SCAN+rVV10 with PAW at 450 eV, in the DFT code. The learned potential PET-MAD searched for the face's reconstruction and the film's placing, and DFT relaxed the lowest that it found, with the ceramic's lower half held and the film's outer layers rigid. There is no dipole correction. Each material's crystal and surface energy, and an insulator's band edges, were calculated once beforehand, and aren't among this design's timed runs.", "check_against_measurements": {"summary": "This method failed its check. On 45 pairs that would react, changes in the work of adhesion were 1.3 J/m² from those of liquid drops, mostly read at second hand, where 0.45 was allowed and predicting none gives 0.94. Under half of the large changes had the right sign. The drops' works were divided by 0.78, for temperature. A real drop lies on the products of its reaction, while this film lies on the unreacted crystal. The angle was not scored, and the height and any barrier are unchecked.", "properties": {}}, "warnings": ["This face's ending names its highest atoms, or an ionic crystal's highest cation, which needn't make up its whole outer plane."], "caution": "Some of these results are doubtful; see the notes after them.", "work_of_adhesion_J_per_m2": 3.77, "work_to_part_J_per_m2": 3.77, "work_to_part_before_sides_relax_J_per_m2": 5.29, "work_to_part_by_PET_MAD_J_per_m2": 3.61, "given_back_as_sides_relax_J_per_m2": {"film": 0.99, "ceramic": 0.52}, "contact_angle_degrees": 55, "metal_surface_energy_J_per_m2": 2.4, "ceramic_surface_energy_mean_of_both_faces_J_per_m2": 2.19, "first_layer_above_highest_ceramic_atom_angstrom": 1.52, "first_layer_to_nearest_ceramic_atom": {"Ti–B": {"least_angstrom": 2.23, "mean_angstrom": 3.06, "film_atoms": 19, "film_atoms_near_the_least": 8, "near_means_within_angstrom": 0.35}, "Ti–Mg": {"least_angstrom": 2.63, "mean_angstrom": 3.03, "film_atoms": 19, "film_atoms_near_the_least": 9, "near_means_within_angstrom": 0.35}}, "in_the_top_angstrom_of_a_cell_of_the_bare_face": "2 Mg and 2 B", "area_angstrom2": 137.3, "film_principal_strains": [0.0123, -0.0386], "angle_as_laid_between_film_shortest_in_plane_bond_and_face_shortest_repeat_degrees": 24.5, "k_mesh": [3, 2, 1], "crystals": ["MgB₂ is indexed in P6/mmm, with a = 3.067 Å, c = 3.504 Å, as DFT relaxed it. It started from the Crystallography Open Database's entry 1000026, which PET-MAD relaxed first."], "structure_relaxed_by_PET_MAD": {"cell_angstrom": [[-5.899, -10.759, 0.0], [6.861, -10.759, 0.0], [0.0, 0.0, 28.288]], "elements": ["B", "B", "B", "B", "B", "B", "B", "B", "Mg", "Mg", "Mg", "Mg", "B", "B", "B", "B", "B", "B", "B", "B", "Mg", "Mg", "Mg", "Mg", "B", "B", "B", "B", "B", "B", "B", "B", "Mg", "Mg", "Mg", "Mg", "B", "B", "B", "B", "B", "B", "B", "B", "Mg", "Mg", "Mg", "Mg", "B", "B", "B", "B", "B", "B", "B", "B", "Mg", "Mg", "Mg", "Mg", "B", "B", "B", "B", "B", "B", "B", "B", "Mg", "Mg", "Mg", "Mg", "B", "B", "B", "B", "B", "B", "B", "B", "Mg", "Mg", "Mg", "Mg", "B", "B", "B", "B", "B", "B", "B", "B", "Mg", "Mg", "Mg", "Mg", "B", "B", "B", "B", "B", "B", "B", "B", "Mg", "Mg", "Mg", "Mg", "B", "B", "B", "B", "B", "B", "B", "B", "Mg", "Mg", "Mg", "Mg", "Ti", "Ti", "Ti", "Ti", "Ti", "Ti", "Ti", "Ti", "Ti", "Ti", "Ti", "Ti", "Ti", "Ti", "Ti", "Ti", "Ti", "Ti", "Ti", "Ti", "Ti", "Ti", "Ti", "Ti", "Ti", "Ti", "Ti", "Ti", "Ti", "Ti", "Ti", "Ti", "Ti", "Ti", "Ti", "Ti", "Ti", "Ti", "Ti", "Ti", "Ti", "Ti", "Ti", "Ti", "Ti", "Ti", "Ti", "Ti", "Ti", "Ti", "Ti", "Ti", "Ti", "Ti", "Ti", "Ti", "Ti", "Ti", "Ti", "Ti", "Ti", "Ti", "Ti", "Ti", "Ti", "Ti", "Ti", "Ti", "Ti", "Ti", "Ti", "Ti", "Ti", "Ti", "Ti", "Ti"], "positions_angstrom": [[-3.307, -7.8, 5.5], [-1.832, -5.111, 5.5], [-0.358, -2.421, 5.5], [-4.782, -10.49, 5.5], [-2.576, -6.466, 5.5], [-1.101, -3.777, 5.5], [0.374, -1.087, 5.5], [-4.051, -9.156, 5.5], [2.759, -5.012, 6.702], [-1.666, -13.081, 6.702], [-0.191, -10.391, 6.702], [1.284, -7.702, 6.702], [-0.41, -1.524, 6.947], [-4.834, -9.594, 6.947], [-3.359, -6.904, 6.947], [-1.884, -4.214, 6.947], [-0.535, -3.206, 7.169], [-4.959, -11.275, 7.169], [-3.484, -8.585, 7.169], [-2.01, -5.896, 7.169], [-0.093, -15.692, 7.467], [1.382, -13.003, 7.467], [2.857, -10.313, 7.467], [4.332, -7.623, 7.467], [0.936, -4.011, 7.817], [-3.488, -12.08, 7.817], [-2.013, -9.391, 7.817], [-0.538, -6.701, 7.817], [-3.53, -13.808, 8.002], [-2.055, -11.118, 8.002], [-0.58, -8.429, 8.002], [0.895, -5.739, 8.002], [1.464, -18.294, 8.265], [2.938, -15.605, 8.265], [4.413, -12.915, 8.265], [5.888, -10.225, 8.265], [-1.978, -14.659, 8.505], [-0.503, -11.969, 8.505], [0.972, -9.279, 8.505], [2.446, -6.59, 8.505], [-1.99, -16.401, 8.795], [-0.515, -13.712, 8.795], [0.96, -11.022, 8.795], [2.435, -8.332, 8.795], [0.505, -2.027, 9.152], [-3.919, -10.096, 9.152], [-2.444, -7.407, 9.152], [-0.97, -4.717, 9.152], [-0.481, -17.228, 9.34], [0.994, -14.538, 9.34], [2.469, -11.849, 9.34], [3.944, -9.159, 9.34], [0.994, -16.288, 9.618], [2.469, -13.598, 9.618], [3.943, -10.908, 9.618], [-0.481, -18.977, 9.618], [1.958, -4.568, 9.917], [-2.472, -12.645, 9.906], [-0.995, -9.951, 9.897], [0.484, -7.254, 9.905], [2.454, -17.093, 10.228], [3.934, -14.398, 10.224], [5.401, -11.708, 10.24], [0.972, -19.781, 10.235], [-1.472, -2.687, 10.542], [-5.909, -10.762, 10.543], [-4.429, -8.072, 10.526], [-2.944, -5.383, 10.52], [-0.956, -15.234, 10.688], [0.524, -12.537, 10.673], [1.993, -9.836, 10.688], [3.468, -7.152, 10.705], [-0.009, -3.484, 11.126], [-4.443, -11.566, 11.102], [-2.967, -8.875, 11.08], [-1.484, -6.18, 11.082], [1.469, -2.553, 11.371], [-2.958, -10.631, 11.319], [-1.483, -7.933, 11.321], [0.002, -5.234, 11.346], [0.506, -17.798, 11.588], [2.01, -15.106, 11.556], [3.467, -12.391, 11.574], [4.914, -9.703, 11.602], [-2.923, -14.14, 11.778], [-1.448, -11.46, 11.742], [0.02, -8.759, 11.736], [1.505, -6.063, 11.78], [2.996, -5.138, 12.024], [-1.428, -13.22, 11.98], [0.035, -10.529, 11.972], [1.505, -7.82, 12.004], [-0.501, -1.473, 12.614], [-4.956, -9.564, 12.542], [-3.417, -6.897, 12.53], [-1.948, -4.161, 12.538], [-1.431, -16.722, 12.634], [0.064, -14.049, 12.557], [1.507, -11.339, 12.57], [2.957, -8.632, 12.629], [0.034, -15.798, 12.92], [1.501, -13.087, 12.886], [2.912, -10.371, 12.94], [4.406, -7.683, 12.982], [1.123, -4.099, 13.267], [-3.337, -12.08, 13.2], [-1.866, -9.482, 13.118], [-0.4, -6.765, 13.132], [1.46, -16.596, 13.616], [2.935, -13.853, 13.581], [4.31, -11.145, 13.634], [-0.116, -19.232, 13.658], [1.363, -18.321, 14.021], [2.932, -15.616, 13.972], [4.287, -12.851, 14.021], [5.714, -10.184, 14.074], [-1.836, -14.676, 13.8], [-0.385, -12.052, 13.76], [0.966, -9.298, 13.785], [2.545, -6.648, 13.862], [-0.902, -27.106, 15.475], [-2.181, -25.032, 15.713], [-0.911, -22.308, 15.74], [2.046, -31.383, 16.381], [1.599, -27.482, 15.862], [0.698, -24.706, 15.655], [1.771, -22.055, 15.53], [0.595, -19.635, 15.776], [-0.485, -17.185, 14.87], [4.715, -30.667, 14.826], [4.177, -26.523, 16.224], [3.495, -23.909, 15.941], [3.168, -19.814, 15.376], [2.398, -17.123, 15.647], [-4.851, -25.366, 14.659], [3.287, -33.391, 14.782], [6.163, -24.232, 16.202], [5.315, -21.529, 15.925], [-0.166, -29.646, 15.798], [0.1, -28.042, 18.123], [-0.461, -25.285, 18.006], [-0.814, -22.435, 18.305], [3.574, -32.026, 18.1], [2.875, -29.036, 17.885], [2.305, -26.231, 18.146], [1.745, -23.501, 18.025], [1.414, -20.7, 18.129], [1.025, -17.882, 18.057], [-1.331, -19.523, 17.791], [5.235, -27.511, 18.275], [4.622, -24.657, 18.276], [3.978, -21.831, 18.098], [3.679, -18.867, 17.916], [-2.665, -26.729, 18.098], [-3.441, -23.891, 17.683], [0.638, -15.199, 17.719], [6.926, -22.67, 18.213], [0.373, -30.835, 18.244], [-0.989, -26.83, 20.475], [-1.452, -23.998, 20.475], [-1.914, -21.167, 20.475], [2.21, -30.793, 20.475], [1.748, -27.962, 20.475], [1.286, -25.131, 20.475], [0.823, -22.3, 20.475], [0.361, -19.468, 20.475], [-0.102, -16.637, 20.475], [4.485, -29.095, 20.475], [4.023, -26.263, 20.475], [3.56, -23.432, 20.475], [3.098, -20.601, 20.475], [2.636, -17.77, 20.475], [-3.726, -25.697, 20.475], [2.673, -33.625, 20.475], [6.297, -24.565, 20.475], [5.835, -21.733, 20.475], [-0.527, -29.661, 20.475], [0.077, -28.151, 22.788], [-0.385, -25.32, 22.788], [-0.847, -22.488, 22.788], [3.277, -32.115, 22.788], [2.814, -29.284, 22.788], [2.352, -26.452, 22.788], [1.89, -23.621, 22.788], [1.427, -20.79, 22.788], [0.965, -17.958, 22.788], [-1.31, -19.657, 22.788], [5.089, -27.585, 22.788], [4.627, -24.753, 22.788], [4.164, -21.922, 22.788], [3.702, -19.091, 22.788], [-2.66, -27.018, 22.788], [-3.122, -24.187, 22.788], [0.502, -15.127, 22.788], [6.901, -23.055, 22.788], [0.54, -30.982, 22.788]]}, "structure_relaxed_by_DFT": {"cell_angstrom": [[-5.899, -10.759, 0.0], [6.861, -10.759, 0.0], [0.0, 0.0, 28.288]], "elements": ["B", "B", "B", "B", "B", "B", "B", "B", "Mg", "Mg", "Mg", "Mg", "B", "B", "B", "B", "B", "B", "B", "B", "Mg", "Mg", "Mg", "Mg", "B", "B", "B", "B", "B", "B", "B", "B", "Mg", "Mg", "Mg", "Mg", "B", "B", "B", "B", "B", "B", "B", "B", "Mg", "Mg", "Mg", "Mg", "B", "B", "B", "B", "B", "B", "B", "B", "Mg", "Mg", "Mg", "Mg", "B", "B", "B", "B", "B", "B", "B", "B", "Mg", "Mg", "Mg", "Mg", "B", "B", "B", "B", "B", "B", "B", "B", "Mg", "Mg", "Mg", "Mg", "B", "B", "B", "B", "B", "B", "B", "B", "Mg", "Mg", "Mg", "Mg", "B", "B", "B", "B", "B", "B", "B", "B", "Mg", "Mg", "Mg", "Mg", "B", "B", "B", "B", "B", "B", "B", "B", "Mg", "Mg", "Mg", "Mg", "Ti", "Ti", "Ti", "Ti", "Ti", "Ti", "Ti", "Ti", "Ti", "Ti", "Ti", "Ti", "Ti", "Ti", "Ti", "Ti", "Ti", "Ti", "Ti", "Ti", "Ti", "Ti", "Ti", "Ti", "Ti", "Ti", "Ti", "Ti", "Ti", "Ti", "Ti", "Ti", "Ti", "Ti", "Ti", "Ti", "Ti", "Ti", "Ti", "Ti", "Ti", "Ti", "Ti", "Ti", "Ti", "Ti", "Ti", "Ti", "Ti", "Ti", "Ti", "Ti", "Ti", "Ti", "Ti", "Ti", "Ti", "Ti", "Ti", "Ti", "Ti", "Ti", "Ti", "Ti", "Ti", "Ti", "Ti", "Ti", "Ti", "Ti", "Ti", "Ti", "Ti", "Ti", "Ti", "Ti"], "positions_angstrom": [[-3.307, -7.8, 5.5], [-1.832, -5.111, 5.5], [-0.358, -2.421, 5.5], [-4.782, -10.49, 5.5], [-2.576, -6.466, 5.5], [-1.101, -3.777, 5.5], [0.374, -1.087, 5.5], [-4.051, -9.156, 5.5], [2.759, -5.012, 6.702], [-1.666, -13.081, 6.702], [-0.191, -10.391, 6.702], [1.284, -7.702, 6.702], [-0.41, -1.524, 6.947], [-4.834, -9.594, 6.947], [-3.359, -6.904, 6.947], [-1.884, -4.214, 6.947], [-0.535, -3.206, 7.169], [-4.959, -11.275, 7.169], [-3.484, -8.585, 7.169], [-2.01, -5.896, 7.169], [-0.093, -15.692, 7.467], [1.382, -13.003, 7.467], [2.857, -10.313, 7.467], [4.332, -7.623, 7.467], [0.936, -4.011, 7.817], [-3.488, -12.08, 7.817], [-2.013, -9.391, 7.817], [-0.538, -6.701, 7.817], [-3.53, -13.808, 8.002], [-2.055, -11.118, 8.002], [-0.58, -8.429, 8.002], [0.895, -5.739, 8.002], [1.464, -18.294, 8.265], [2.938, -15.605, 8.265], [4.413, -12.915, 8.265], [5.888, -10.225, 8.265], [-1.978, -14.659, 8.505], [-0.503, -11.969, 8.505], [0.972, -9.279, 8.505], [2.446, -6.59, 8.505], [-1.99, -16.401, 8.795], [-0.515, -13.712, 8.795], [0.96, -11.022, 8.795], [2.435, -8.332, 8.795], [0.505, -2.027, 9.152], [-3.919, -10.096, 9.152], [-2.444, -7.407, 9.152], [-0.97, -4.717, 9.152], [-0.481, -17.228, 9.34], [0.994, -14.538, 9.34], [2.469, -11.849, 9.34], [3.944, -9.159, 9.34], [0.994, -16.288, 9.618], [2.469, -13.598, 9.618], [3.943, -10.908, 9.618], [-0.481, -18.977, 9.618], [1.966, -4.575, 9.935], [-2.461, -12.65, 9.919], [-0.982, -9.955, 9.911], [0.494, -7.259, 9.926], [2.458, -17.092, 10.226], [3.937, -14.4, 10.22], [5.406, -11.708, 10.236], [0.979, -19.779, 10.231], [-1.463, -2.692, 10.556], [-5.899, -10.766, 10.561], [-4.419, -8.075, 10.543], [-2.939, -5.385, 10.544], [-0.948, -15.235, 10.694], [0.531, -12.538, 10.682], [2.002, -9.84, 10.696], [3.474, -7.153, 10.714], [0.003, -3.489, 11.134], [-4.428, -11.569, 11.103], [-2.951, -8.876, 11.086], [-1.472, -6.181, 11.103], [1.486, -2.56, 11.355], [-2.937, -10.638, 11.314], [-1.467, -7.94, 11.324], [0.014, -5.244, 11.351], [0.518, -17.8, 11.607], [2.017, -15.107, 11.576], [3.481, -12.396, 11.592], [4.928, -9.706, 11.62], [-2.9, -14.147, 11.795], [-1.427, -11.464, 11.766], [0.04, -8.766, 11.766], [1.523, -6.071, 11.818], [3.008, -5.137, 12.05], [-1.415, -13.223, 12.004], [0.05, -10.53, 12.002], [1.516, -7.824, 12.041], [-0.47, -1.485, 12.618], [-4.926, -9.573, 12.545], [-3.394, -6.91, 12.588], [-1.918, -4.171, 12.56], [-1.419, -16.718, 12.656], [0.074, -14.048, 12.588], [1.523, -11.342, 12.597], [2.968, -8.631, 12.65], [0.057, -15.801, 12.94], [1.526, -13.086, 12.922], [2.942, -10.378, 12.962], [4.428, -7.687, 13.005], [1.157, -4.11, 13.255], [-3.311, -12.103, 13.182], [-1.852, -9.487, 13.125], [-0.382, -6.77, 13.153], [1.466, -16.595, 13.638], [2.956, -13.857, 13.582], [4.33, -11.143, 13.644], [-0.086, -19.23, 13.664], [1.363, -18.318, 14.042], [2.943, -15.605, 13.985], [4.306, -12.85, 14.006], [5.745, -10.177, 14.092], [-1.827, -14.672, 13.804], [-0.374, -12.056, 13.779], [0.979, -9.31, 13.798], [2.561, -6.652, 13.892], [-0.877, -27.087, 15.616], [-2.15, -25.014, 15.719], [-0.879, -22.322, 15.74], [1.989, -31.266, 16.386], [1.626, -27.494, 15.879], [0.755, -24.655, 15.664], [1.771, -22.037, 15.538], [0.557, -19.617, 15.823], [-0.492, -17.164, 14.88], [4.725, -30.67, 14.828], [4.12, -26.386, 16.22], [3.546, -23.809, 15.958], [3.131, -19.857, 15.418], [2.426, -17.142, 15.632], [-4.828, -25.366, 14.665], [3.287, -33.361, 14.815], [6.161, -24.251, 16.191], [5.345, -21.48, 15.915], [-0.231, -29.63, 15.797], [0.174, -28.096, 18.132], [-0.419, -25.287, 18.005], [-0.758, -22.418, 18.284], [3.629, -32.022, 17.935], [2.969, -28.994, 17.907], [2.292, -26.199, 18.115], [1.786, -23.512, 18.078], [1.482, -20.698, 18.122], [1.093, -17.841, 18.059], [-1.304, -19.534, 17.878], [5.367, -27.544, 18.118], [4.677, -24.632, 18.28], [3.993, -21.771, 18.084], [3.711, -18.838, 17.896], [-2.621, -26.749, 18.054], [-3.379, -23.873, 17.726], [0.675, -15.129, 17.797], [6.95, -22.674, 18.133], [0.405, -30.872, 18.285], [-0.97, -26.859, 20.45], [-1.432, -24.028, 20.45], [-1.894, -21.196, 20.45], [2.23, -30.823, 20.45], [1.767, -27.991, 20.45], [1.305, -25.16, 20.45], [0.843, -22.329, 20.45], [0.38, -19.498, 20.45], [-0.082, -16.666, 20.45], [4.504, -29.124, 20.45], [4.042, -26.293, 20.45], [3.58, -23.461, 20.45], [3.117, -20.63, 20.45], [2.655, -17.799, 20.45], [-3.707, -25.726, 20.45], [2.692, -33.654, 20.45], [6.317, -24.594, 20.45], [5.854, -21.763, 20.45], [-0.507, -29.69, 20.45], [0.097, -28.18, 22.763], [-0.366, -25.349, 22.763], [-0.828, -22.518, 22.763], [3.296, -32.144, 22.763], [2.834, -29.313, 22.763], [2.372, -26.481, 22.763], [1.909, -23.65, 22.763], [1.447, -20.819, 22.763], [0.984, -17.988, 22.763], [-1.29, -19.686, 22.763], [5.108, -27.614, 22.763], [4.646, -24.783, 22.763], [4.184, -21.951, 22.763], [3.721, -19.12, 22.763], [-2.64, -27.048, 22.763], [-3.103, -24.216, 22.763], [0.522, -15.156, 22.763], [6.921, -23.084, 22.763], [0.559, -31.011, 22.763]]}, "notes_on_the_results": {"warnings": ["The first layer's atoms have moved sideways against one another by 0.8 Å in rms, so that layer has turned or rearranged under the rest of the film, and the results are for that structure. In PET-MAD this placing takes 3.61 J/m² to part, against a median of 3.54 for all 16.", "By PET-MAD's energies of known phases, these two would react, by 0.69 eV an atom. This is their contact before any new phase has grown."]}, "run_times": ["search of a film's placings with PET-MAD (196 atoms): 386 s on 16 vCPUs (AMD EPYC).", "r²SCAN+rVV10 relaxation of a slab, 6 runs (76 to 196 atoms): 123 to 2,349 s each on 16 vCPUs (Intel Xeon)."]}